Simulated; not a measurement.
{"material": "α-FeSi₂ on Ga₂AsP(110)", "family": "semiconductors under one contact", "design": {"semiconductor": "Ga2AsP", "face": "(110)", "contact": "alpha-FeSi2"}, "name": "α-FeSi₂ on Ga₂AsP(110)", "semiconductor": "Ga2AsP", "semiconductor_face": "(110)", "contact": "alpha-FeSi2", "contact_structure": "tetragonal", "contact_space_group": "P4/mmm", "spin": "none, so any magnetic order is left out", "terminating_element": null, "segregated_element": null, "method": "Periodic cells of alternating semiconductor and contact, each with two interfaces and its own orientation of the contact, which takes the strain. The learned potential PET-MAD chose each cell's endings and arrangement. Our DFT code then relaxed all but the semiconductor's middle in r²SCAN (PAW, 480 eV). A barrier joins r²SCAN's Fermi level to the bulk's HSE06 band edges through the electrostatic potential in that middle, with spin–orbit coupling in the valence edge. It and the interface energy are means of the cell's two interfaces. The interface energy is against the bulk semiconductor and the strained contact, whose strain energy is the learned potential's, at the chemical potentials given, which are in the middle of any range that is left free, and against the pure element for any added atoms. That with no reservoir has each cell at the potentials that favour it least, of those that the two crystals allow with the difference between the two mixed elements held as given. A relaxation has settled once its forces are under 0.12 eV/Å and the next step promises under 0.03 eV, or once they are under 0.35 eV/Å and two steps have gained under 0.03 eV.", "check_against_measurements": {"summary": "The calculated electron barriers were compared with 84 published values, for cleanly laid metals and a few silicides on 16 semiconductors, and their difference between two semiconductors under one contact was 0.42 eV off (root mean square), or 0.38 eV without two partly finished cases. Diamond, SiC, GaN and ZnO were then set aside, as their barriers had been 0.6 to 1.2 eV off in separate checks of changing the contact, and on the other eleven it was 0.30 eV off, against 0.58 eV for predicting none, with barriers that were 0.16 eV too low on average, and nearly 0.4 eV on ZnS, ZnTe and CdTe. The difference between two contacts on one III–V crystal was worse than predicting none, and so was that between two nitrides or other such compounds on Si or Ge. On Ge, counting a later comparison, six of the seven contacts that were calculated under 0.35 eV measure 0.49 to 0.60. The ordered alloys, InAs, GaSb, AlSb, AlP, BP, BAs, BeTe, CdSe, the polar faces of CdS, compound contacts on any of these but Si and Ge, hole barriers, interface energies and the effect of changing the face are unchecked.", "properties": {"electron barrier": {"bar": "missed, with an error in a change of 0.42 eV, against a bar of 0.40 and 1.50 for predicting no change, once two partly finished cases are counted", "least_change_taken_as_resolved": "0.45 eV"}}, "failed": {"a barrier's change between two contacts on one III–V crystal": "an error in a change of 0.22 eV, against a bar of 0.40 and 0.17 for predicting no change", "a barrier's change between two nitrides or other such compounds on Si or Ge": "an error in a change of 0.36 eV, against a bar of 0.40 and 0.26 for predicting no change"}}, "notes": ["arsenic's chemical potential is against its layers as r²SCAN relaxed them, which lie much further apart than in grey arsenic", "every interface is clean and at 0 K; the search lets the outer 3 to 4 Å of each crystal mix, which for a reactive metal can take up most or all of the contact, as that may be only 11 Å thick", "the search is short and can miss the lowest arrangement, and the barriers have no image lowering or band bending", "the k-mesh is shifted to leave out the zone's centre, so states at a band's very edge aren't sampled; a negative barrier means that the Fermi level lies in the band, and its size is rough", "VASP supplied the band edges' small steps from the k-mesh to the true extrema, and the spin–orbit shift", "the two mixed elements' chemical potentials differ as the energies of formation of GaAs and GaP do, or as nearly as the contact allows", "Ga₂AsP is an ordered crystal, which stands for the alloy with equal parts"], "caution": "Some of these results are doubtful; see the notes after them.", "electron_barrier_eV": 0.99, "hole_barrier_eV": 0.82, "hse06_band_gap_eV": 1.81, "interface_energy_J_per_m2": 1.81, "interface_energy_with_no_reservoir_J_per_m2": 2.26, "values_are": "means over the cells", "cells_without_a_result": 0, "barrier_standard_error_eV": 0.1, "barrier_standard_error_is": "from the 0.14 eV by which such a contact's cells usually scatter", "chemical_potentials_against_the_elements_eV": {"Ga": -0.44, "As": -0.44, "P": -0.59, "Fe": -0.32, "Si": -0.16}, "cells": [{"contact_face": "(001)", "contact_strains_percent": [3.6, -2.4], "area_angstrom2": 43.7, "formula": "As14Fe24Ga30P18Si36", "electron_barrier_eV": 1.01, "hole_barrier_eV": 0.8, "interface_energy_J_per_m2": 1.85, "k_mesh": [6, 4, 1], "largest_force_eV_per_angstrom": 0.033, "relaxation_settled": true, "thickest_mixed_layer_angstrom": 0.0, "contact_atoms": 60, "contact_atoms_over_3.6_angstrom_from_the_semiconductors": 36, "structure_from_the_learned_potential": {"lattice_angstrom": [[0.0, 5.561, 0.0], [-7.861, 0.0, 0.0], [-2.642, -0.052, 46.206]], "species": ["Si", "Si", "Si", "Si", "Si", "Si", "Fe", "Fe", "Fe", "Fe", "Fe", "Fe", "P", "P", "P", "Ga", "Ga", "Ga", "As", "Ga", "As", "P", "P", "Ga", "Ga", "Ga", "Ga", "As", "As", "Ga", "P", "Ga", "P", "As", "Ga", "As", "Ga", "Ga", "P", "Ga", "P", "As", "Ga", "As", "Ga", "Ga", "P", "Ga", "P", "As", "Ga", "As", "Ga", "Ga", "P", "Ga", "P", "As", "As", "Ga", "Ga", "Ga", "Ga", "P", "P", "As", "Ga", "As", "Ga", "Ga", "Ga", "P", "P", "P", "Fe", "Fe", "Fe", "Fe", "Fe", "Fe", "Si", "Si", "Si", "Si", "Si", "Si", "Si", "Si", "Si", "Si", "Si", "Si", "Fe", "Fe", "Fe", "Fe", "Fe", "Fe", "Si", "Si", "Si", "Si", "Si", "Si", "Si", "Si", "Si", "Si", "Si", "Si", "Fe", "Fe", "Fe", "Fe", "Fe", "Fe", "Si", "Si", "Si", "Si", "Si", "Si"], "cartesian_positions_angstrom": [[-2.282, 2.172, -16.89], [-7.486, 4.959, -16.875], [-4.876, 2.163, -16.87], [-2.312, 4.973, -16.849], [-7.48, 2.171, -16.822], [-4.875, 4.965, -16.81], [-1.008, 3.578, -15.637], [-6.148, 3.546, -15.595], [-1.006, 0.785, -15.586], [-6.157, 0.787, -15.546], [-3.555, 3.507, -15.429], [-3.558, 0.881, -15.347], [-2.209, 4.984, -14.237], [-2.058, 2.205, -14.19], [-5.175, 2.175, -14.12], [-7.522, 4.936, -14.022], [-4.865, 4.979, -13.886], [-2.01, 2.821, -11.85], [-7.771, 4.071, -11.779], [-5.767, 2.662, -11.713], [-4.007, 4.279, -11.684], [-1.96, 1.41, -9.893], [-5.901, 1.348, -9.782], [-0.005, 5.583, -9.863], [-3.921, 5.657, -9.728], [-1.941, 2.723, -7.883], [-5.905, 2.755, -7.852], [-0.007, 4.186, -7.866], [-3.91, 4.151, -7.837], [-3.925, 0.049, -5.886], [-5.894, 1.39, -5.902], [-0.0, 0.052, -5.89], [-1.962, 1.391, -5.91], [-3.93, 4.171, -3.931], [-5.896, 2.732, -3.931], [0.0, 4.171, -3.931], [-1.965, 2.732, -3.931], [-3.93, 0.049, -1.965], [-5.896, 1.39, -1.965], [0.0, 0.049, -1.965], [-1.965, 1.39, -1.965], [-3.93, 4.171, 0.0], [-5.896, 2.732, 0.0], [0.0, 4.171, 0.0], [-1.965, 2.732, 0.0], [-3.93, 0.049, 1.965], [-5.896, 1.39, 1.965], [0.0, 0.049, 1.965], [-1.965, 1.39, 1.965], [-3.93, 4.171, 3.931], [-5.896, 2.732, 3.931], [0.0, 4.171, 3.931], [-1.965, 2.732, 3.931], [-3.93, 0.043, 5.888], [-5.9, 1.384, 5.9], [-0.006, 0.046, 5.892], [-1.968, 1.385, 5.907], [-3.919, 4.141, 7.839], [-0.017, 4.174, 7.867], [-5.915, 2.744, 7.85], [-1.952, 2.71, 7.883], [-3.937, 5.642, 9.731], [-0.02, 5.567, 9.863], [-5.916, 1.333, 9.779], [-1.974, 1.393, 9.893], [-4.021, 4.254, 11.683], [-5.78, 2.636, 11.714], [-7.782, 4.048, 11.776], [-2.021, 2.801, 11.851], [-4.879, 4.953, 13.879], [-7.541, 4.912, 14.018], [-5.195, 2.146, 14.12], [-2.071, 2.181, 14.19], [-2.225, 4.955, 14.238], [-3.574, 0.848, 15.35], [-3.574, 3.472, 15.426], [-6.173, 0.757, 15.545], [-1.021, 0.759, 15.586], [-6.166, 3.515, 15.592], [-1.025, 3.549, 15.639], [-4.89, 4.933, 16.807], [-7.496, 2.141, 16.821], [-2.33, 4.947, 16.848], [-4.891, 2.134, 16.867], [-7.5, 4.931, 16.871], [-2.298, 2.144, 16.888], [-2.292, 4.926, 19.195], [-7.521, 4.923, 19.195], [-4.899, 4.923, 19.175], [-2.292, 2.134, 19.211], [-7.52, 2.132, 19.174], [-4.898, 2.13, 19.201], [-0.972, 3.528, 20.567], [-6.211, 3.528, 20.567], [-3.593, 3.532, 20.569], [-0.972, 0.748, 20.574], [-6.211, 0.747, 20.574], [-3.593, 0.745, 20.578], [-2.279, 4.918, 21.941], [-7.521, 4.917, 21.935], [-4.904, 4.917, 21.939], [-2.281, 2.142, 21.941], [-7.521, 2.142, 21.934], [-4.903, 2.142, 21.939], [-2.283, 4.908, 24.27], [-7.528, 4.907, 24.264], [-4.903, 4.908, 24.266], [-2.283, 2.132, 24.271], [-7.526, 2.132, 24.263], [-4.905, 2.132, 24.267], [-0.972, 3.52, 25.639], [-6.215, 3.524, 25.64], [-3.594, 3.52, 25.641], [-0.972, 0.739, 25.633], [-6.215, 0.737, 25.63], [-3.594, 0.74, 25.634], [-2.28, 4.916, 27.009], [-7.52, 4.916, 27.03], [-4.912, 4.92, 27.01], [-2.278, 2.125, 27.031], [-7.518, 2.125, 27.003], [-4.911, 2.128, 26.994]]}, "structure_relaxed_in_r2scan": {"lattice_angstrom": [[0.0, 5.561, 0.0], [-7.861, 0.0, 0.0], [-2.642, -0.043, 46.252]], "species": ["Si", "Si", "Si", "Si", "Si", "Si", "Fe", "Fe", "Fe", "Fe", "Fe", "Fe", "P", "P", "P", "Ga", "Ga", "Ga", "As", "Ga", "As", "P", "P", "Ga", "Ga", "Ga", "Ga", "As", "As", "Ga", "P", "Ga", "P", "As", "Ga", "As", "Ga", "Ga", "P", "Ga", "P", "As", "Ga", "As", "Ga", "Ga", "P", "Ga", "P", "As", "Ga", "As", "Ga", "Ga", "P", "Ga", "P", "As", "As", "Ga", "Ga", "Ga", "Ga", "P", "P", "As", "Ga", "As", "Ga", "Ga", "Ga", "P", "P", "P", "Fe", "Fe", "Fe", "Fe", "Fe", "Fe", "Si", "Si", "Si", "Si", "Si", "Si", "Si", "Si", "Si", "Si", "Si", "Si", "Fe", "Fe", "Fe", "Fe", "Fe", "Fe", "Si", "Si", "Si", "Si", "Si", "Si", "Si", "Si", "Si", "Si", "Si", "Si", "Fe", "Fe", "Fe", "Fe", "Fe", "Fe", "Si", "Si", "Si", "Si", "Si", "Si"], "cartesian_positions_angstrom": [[-2.274, 2.174, -16.884], [-7.491, 4.962, -16.874], [-4.883, 2.164, -16.873], [-2.295, 4.971, -16.852], [-7.483, 2.172, -16.824], [-4.876, 4.964, -16.819], [-1.007, 3.592, -15.623], [-6.151, 3.554, -15.597], [-1.007, 0.777, -15.582], [-6.156, 0.782, -15.559], [-3.555, 3.509, -15.423], [-3.56, 0.883, -15.343], [-2.206, 4.996, -14.191], [-2.041, 2.207, -14.195], [-5.175, 2.162, -14.126], [-7.509, 4.954, -14.022], [-4.875, 4.978, -13.893], [-2.018, 2.827, -11.843], [-7.779, 4.074, -11.767], [-5.778, 2.649, -11.723], [-4.014, 4.263, -11.68], [-1.959, 1.408, -9.891], [-5.906, 1.351, -9.778], [-0.003, 5.584, -9.857], [-3.926, 5.662, -9.74], [-1.945, 2.714, -7.887], [-5.908, 2.756, -7.857], [-0.012, 4.184, -7.862], [-3.911, 4.151, -7.845], [-3.926, 0.045, -5.893], [-5.894, 1.392, -5.898], [-0.001, 0.051, -5.893], [-1.963, 1.39, -5.902], [-3.93, 4.171, -3.931], [-5.896, 2.732, -3.931], [0.0, 4.171, -3.931], [-1.965, 2.732, -3.931], [-3.93, 0.049, -1.965], [-5.896, 1.39, -1.965], [0.0, 0.049, -1.965], [-1.965, 1.39, -1.965], [-3.93, 4.171, 0.0], [-5.896, 2.732, 0.0], [0.0, 4.171, 0.0], [-1.965, 2.732, 0.0], [-3.93, 0.049, 1.965], [-5.896, 1.39, 1.965], [0.0, 0.049, 1.965], [-1.965, 1.39, 1.965], [-3.93, 4.171, 3.931], [-5.896, 2.732, 3.931], [0.0, 4.171, 3.931], [-1.965, 2.732, 3.931], [-3.931, 0.041, 5.892], [-5.899, 1.385, 5.894], [-0.006, 0.047, 5.892], [-1.968, 1.384, 5.898], [-3.92, 4.139, 7.837], [-0.022, 4.172, 7.854], [-5.917, 2.745, 7.852], [-1.954, 2.702, 7.882], [-3.938, 5.645, 9.733], [-0.015, 5.567, 9.849], [-5.919, 1.332, 9.767], [-1.971, 1.388, 9.881], [-4.029, 4.239, 11.666], [-5.791, 2.624, 11.712], [-7.792, 4.05, 11.753], [-2.032, 2.806, 11.83], [-4.892, 4.949, 13.878], [-7.526, 4.926, 14.006], [-5.19, 2.132, 14.11], [-2.056, 2.177, 14.177], [-2.222, 4.962, 14.175], [-3.577, 0.85, 15.326], [-3.574, 3.475, 15.404], [-6.173, 0.75, 15.541], [-1.025, 0.745, 15.562], [-6.168, 3.522, 15.58], [-1.025, 3.56, 15.604], [-4.892, 4.931, 16.8], [-7.501, 2.139, 16.804], [-2.313, 4.938, 16.832], [-4.901, 2.132, 16.854], [-7.51, 4.931, 16.854], [-2.291, 2.142, 16.864], [-2.289, 4.931, 19.185], [-7.516, 4.93, 19.186], [-4.897, 4.931, 19.17], [-2.285, 2.137, 19.196], [-7.52, 2.137, 19.167], [-4.898, 2.135, 19.192], [-0.972, 3.533, 20.567], [-6.211, 3.533, 20.569], [-3.592, 3.534, 20.565], [-0.972, 0.752, 20.577], [-6.211, 0.752, 20.58], [-3.592, 0.752, 20.582], [-2.28, 4.918, 21.947], [-7.523, 4.919, 21.946], [-4.904, 4.919, 21.946], [-2.28, 2.145, 21.948], [-7.522, 2.145, 21.943], [-4.903, 2.146, 21.947], [-2.281, 4.916, 24.283], [-7.526, 4.916, 24.282], [-4.9, 4.916, 24.281], [-2.281, 2.142, 24.286], [-7.525, 2.143, 24.28], [-4.901, 2.142, 24.281], [-0.971, 3.528, 25.663], [-6.214, 3.53, 25.663], [-3.592, 3.529, 25.659], [-0.971, 0.749, 25.653], [-6.214, 0.748, 25.646], [-3.593, 0.748, 25.649], [-2.279, 4.925, 27.044], [-7.519, 4.925, 27.062], [-4.91, 4.926, 27.044], [-2.283, 2.132, 27.063], [-7.519, 2.131, 27.04], [-4.907, 2.133, 27.033]]}}, {"contact_face": "(001)", "contact_strains_percent": [3.6, -2.3], "area_angstrom2": 87.4, "formula": "As28Fe48Ga61P34Si73", "electron_barrier_eV": 0.97, "hole_barrier_eV": 0.84, "interface_energy_J_per_m2": 1.77, "k_mesh": [4, 2, 1], "largest_force_eV_per_angstrom": 0.069, "relaxation_settled": true, "thickest_mixed_layer_angstrom": 0.1, "contact_atoms": 121, "contact_atoms_over_3.6_angstrom_from_the_semiconductors": 73, "structure_from_the_learned_potential": {"lattice_angstrom": [[7.861, 0.0, 0.0], [0.0, 11.122, 0.0], [3.927, -1.855, 46.261]], "species": ["Si", "Si", "Si", "Si", "Si", "Si", "Si", "Si", "Si", "Si", "Si", "Si", "Fe", "Fe", "Fe", "Fe", "Fe", "Fe", "Fe", "Fe", "Fe", "Fe", "Fe", "Fe", "P", "P", "P", "Si", "Ga", "P", "P", "Ga", "Ga", "Ga", "Ga", "Ga", "As", "Ga", "Ga", "As", "As", "As", "P", "P", "Ga", "Ga", "P", "P", "Ga", "Ga", "Ga", "Ga", "Ga", "Ga", "As", "As", "As", "As", "Ga", "P", "Ga", "P", "Ga", "P", "Ga", "P", "As", "Ga", "As", "Ga", "As", "Ga", "As", "Ga", "Ga", "P", "Ga", "P", "Ga", "P", "Ga", "P", "As", "Ga", "As", "Ga", "As", "Ga", "As", "Ga", "Ga", "P", "Ga", "P", "Ga", "P", "Ga", "P", "As", "Ga", "As", "Ga", "As", "Ga", "As", "Ga", "Ga", "P", "Ga", "P", "Ga", "P", "Ga", "P", "As", "As", "As", "As", "Ga", "Ga", "Ga", "Ga", "Ga", "Ga", "P", "P", "Ga", "Ga", "P", "P", "As", "As", "As", "Ga", "As", "Ga", "Ga", "Ga", "Ga", "Ga", "Ga", "Ga", "P", "P", "P", "Ga", "P", "P", "Fe", "Fe", "Fe", "Fe", "Fe", "Fe", "Fe", "Fe", "Fe", "Fe", "Fe", "Fe", "Si", "Si", "Si", "Si", "Si", "Si", "Si", "Si", "Si", "Si", "Si", "Si", "Si", "Si", "Si", "Si", "Si", "Si", "Si", "Si", "Si", "Si", "Si", "Si", "Fe", "Fe", "Fe", "Fe", "Fe", "Fe", "Fe", "Fe", "Fe", "Fe", "Fe", "Fe", "Si", "Si", "Si", "Si", "Si", "Si", "Si", "Si", "Si", "Si", "Si", "Si", "Si", "Si", "Si", "Si", "Si", "Si", "Si", "Si", "Si", "Si", "Si", "Si", "Fe", "Fe", "Fe", "Fe", "Fe", "Fe", "Fe", "Fe", "Fe", "Fe", "Fe", "Fe", "Si", "Si", "Si", "Si", "Si", "Si", "Si", "Si", "Si", "Si", "Si", "Si"], "cartesian_positions_angstrom": [[0.071, 7.447, -16.976], [3.865, 7.452, -16.974], [1.971, 9.357, -16.913], [1.972, 5.505, -16.871], [5.895, 5.51, -16.862], [5.906, 9.371, -16.845], [5.895, 1.88, -16.83], [0.011, 3.684, -16.802], [1.976, 1.841, -16.789], [3.934, 3.704, -16.78], [3.94, 11.16, -16.771], [7.872, 11.171, -16.767], [5.906, 7.444, -15.804], [1.962, 7.456, -15.732], [3.941, 5.668, -15.604], [7.854, 5.642, -15.586], [0.071, 9.218, -15.55], [3.874, 9.214, -15.543], [5.913, 11.211, -15.516], [5.933, 3.664, -15.496], [1.944, 3.665, -15.463], [1.969, 11.128, -15.394], [3.921, 1.869, -15.347], [0.03, 1.879, -15.253], [1.973, 9.09, -14.277], [7.31, 7.45, -14.205], [4.525, 7.461, -14.192], [7.789, 3.963, -14.125], [1.967, 5.735, -14.114], [5.892, 1.874, -14.052], [2.007, 1.849, -14.044], [4.103, 4.064, -13.938], [4.115, 10.901, -13.87], [7.698, 10.892, -13.86], [5.892, 8.167, -12.059], [1.974, 8.781, -11.842], [0.025, 3.946, -11.77], [1.974, 2.494, -11.698], [5.914, 2.524, -11.649], [7.709, 9.904, -11.668], [4.093, 9.923, -11.672], [3.932, 3.91, -11.59], [1.971, 7.047, -10.044], [5.902, 6.958, -9.972], [0.02, 5.662, -9.948], [3.923, 5.671, -9.884], [1.962, 1.295, -9.697], [5.915, 1.358, -9.637], [3.969, 11.179, -9.654], [7.838, 11.156, -9.643], [1.971, 8.234, -7.918], [5.902, 8.234, -7.901], [1.97, 2.773, -7.845], [5.902, 2.834, -7.816], [0.027, 4.238, -7.928], [3.915, 4.239, -7.887], [3.937, 9.653, -7.808], [0.006, 9.646, -7.793], [7.861, 0.047, -5.881], [5.898, 6.93, -5.908], [7.87, 5.608, -5.901], [5.898, 1.41, -5.903], [3.935, 0.045, -5.885], [1.967, 6.945, -5.913], [3.925, 5.612, -5.883], [1.966, 1.397, -5.904], [7.861, 9.732, -3.931], [5.896, 8.293, -3.931], [7.861, 4.171, -3.931], [5.896, 2.732, -3.931], [3.93, 9.732, -3.931], [1.965, 8.293, -3.931], [3.93, 4.171, -3.931], [1.965, 2.732, -3.931], [7.861, 0.049, -1.965], [5.896, 6.951, -1.965], [7.861, 5.61, -1.965], [5.896, 1.39, -1.965], [3.93, 0.049, -1.965], [1.965, 6.951, -1.965], [3.93, 5.61, -1.965], [1.965, 1.39, -1.965], [7.861, 9.732, 0.0], [5.896, 8.293, 0.0], [7.861, 4.171, 0.0], [5.896, 2.732, 0.0], [3.93, 9.732, 0.0], [1.965, 8.293, 0.0], [3.93, 4.171, 0.0], [1.965, 2.732, 0.0], [7.861, 0.049, 1.965], [5.896, 6.951, 1.965], [7.861, 5.61, 1.965], [5.896, 1.39, 1.965], [3.93, 0.049, 1.965], [1.965, 6.951, 1.965], [3.93, 5.61, 1.965], [1.965, 1.39, 1.965], [7.861, 9.732, 3.931], [5.896, 8.293, 3.931], [7.861, 4.171, 3.931], [5.896, 2.732, 3.931], [3.93, 9.732, 3.931], [1.965, 8.293, 3.931], [3.93, 4.171, 3.931], [1.965, 2.732, 3.931], [7.863, 0.046, 5.891], [5.891, 6.968, 5.901], [7.854, 5.604, 5.888], [5.891, 1.367, 5.906], [3.919, 0.045, 5.891], [1.961, 6.956, 5.904], [3.929, 5.604, 5.888], [1.961, 1.38, 5.909], [7.855, 4.082, 7.805], [3.926, 4.081, 7.803], [0.015, 9.798, 7.9], [3.904, 9.797, 7.901], [5.89, 8.388, 7.821], [1.96, 8.328, 7.853], [5.891, 2.668, 7.906], [1.96, 2.669, 7.917], [7.823, 5.594, 9.657], [3.949, 5.594, 9.654], [5.887, 6.899, 9.637], [1.957, 6.844, 9.704], [0.008, 11.225, 9.906], [3.905, 11.226, 9.903], [5.887, 1.397, 9.981], [1.956, 1.493, 10.045], [7.867, 9.464, 11.62], [7.694, 4.354, 11.694], [3.916, 9.467, 11.62], [5.89, 8.068, 11.65], [4.082, 4.357, 11.692], [1.962, 8.043, 11.712], [1.957, 3.231, 11.863], [5.886, 2.603, 12.077], [7.689, 5.346, 13.891], [4.094, 5.347, 13.89], [7.694, 9.634, 13.971], [4.082, 9.634, 13.971], [1.959, 7.444, 14.084], [5.889, 7.458, 14.091], [7.274, 1.91, 14.232], [1.958, 11.295, 14.192], [1.96, 3.527, 14.305], [4.505, 1.91, 14.23], [3.905, 7.429, 15.351], [7.873, 7.428, 15.351], [1.958, 5.569, 15.418], [7.917, 3.666, 15.577], [1.958, 9.235, 15.524], [5.889, 5.65, 15.543], [5.888, 9.235, 15.555], [7.845, 11.251, 15.641], [3.864, 3.666, 15.576], [1.958, 1.915, 15.782], [3.932, 11.252, 15.639], [5.888, 1.902, 15.84], [7.856, 5.617, 16.796], [7.857, 9.273, 16.809], [3.926, 5.617, 16.796], [1.96, 7.408, 16.821], [3.921, 9.273, 16.809], [5.892, 3.828, 16.881], [5.891, 7.444, 16.86], [5.889, 11.087, 16.893], [1.958, 11.08, 16.909], [1.96, 3.819, 16.946], [7.92, 1.91, 17.014], [3.858, 1.91, 17.013], [5.894, 11.124, 19.225], [1.964, 11.132, 19.24], [7.867, 1.886, 19.287], [5.894, 3.767, 19.225], [3.92, 1.886, 19.286], [1.963, 3.757, 19.264], [7.864, 5.602, 19.191], [5.894, 7.439, 19.212], [3.924, 5.602, 19.191], [1.964, 7.433, 19.193], [7.864, 9.278, 19.19], [3.925, 9.278, 19.189], [5.894, 1.884, 20.606], [1.964, 1.881, 20.642], [7.86, 3.751, 20.629], [5.895, 5.601, 20.607], [3.93, 3.751, 20.629], [1.964, 5.603, 20.609], [7.862, 7.442, 20.597], [5.895, 9.285, 20.602], [3.927, 7.442, 20.597], [1.964, 9.282, 20.597], [7.86, 11.136, 20.619], [3.93, 11.136, 20.618], [5.894, 11.145, 21.979], [1.964, 11.134, 21.986], [7.856, 1.881, 21.99], [5.894, 3.745, 21.983], [3.932, 1.881, 21.99], [1.964, 3.753, 21.994], [7.859, 5.607, 21.982], [5.894, 7.449, 21.977], [3.93, 5.608, 21.982], [1.964, 7.45, 21.982], [7.859, 9.288, 21.978], [3.93, 9.288, 21.978], [5.898, 11.143, 24.311], [1.967, 11.139, 24.316], [7.862, 1.862, 24.317], [5.898, 3.713, 24.309], [3.933, 1.861, 24.316], [1.967, 3.725, 24.319], [7.866, 5.584, 24.308], [5.898, 7.452, 24.305], [3.93, 5.586, 24.308], [1.968, 7.446, 24.314], [7.865, 9.302, 24.311], [3.931, 9.301, 24.311], [5.898, 1.862, 25.698], [1.968, 1.864, 25.69], [7.863, 3.716, 25.68], [5.898, 5.583, 25.659], [3.933, 3.717, 25.677], [1.968, 5.587, 25.697], [7.864, 7.453, 25.674], [5.898, 9.305, 25.692], [3.933, 7.453, 25.674], [1.968, 9.302, 25.697], [7.861, 11.143, 25.699], [3.936, 11.142, 25.698], [5.898, 11.141, 27.101], [1.967, 11.146, 27.081], [7.859, 1.861, 27.102], [5.897, 3.715, 27.057], [3.937, 1.86, 27.092], [1.968, 3.704, 27.068], [7.854, 5.591, 27.013], [5.897, 7.461, 27.033], [3.941, 5.59, 27.012], [1.968, 7.471, 27.075], [7.858, 9.307, 27.103], [3.938, 9.31, 27.106]]}, "structure_relaxed_in_r2scan": {"lattice_angstrom": [[7.861, 0.0, 0.0], [0.0, 11.122, 0.0], [3.924, -1.843, 46.316]], "species": ["Si", "Si", "Si", "Si", "Si", "Si", "Si", "Si", "Si", "Si", "Si", "Si", "Fe", "Fe", "Fe", "Fe", "Fe", "Fe", "Fe", "Fe", "Fe", "Fe", "Fe", "Fe", "P", "P", "P", "Si", "Ga", "P", "P", "Ga", "Ga", "Ga", "Ga", "Ga", "As", "Ga", "Ga", "As", "As", "As", "P", "P", "Ga", "Ga", "P", "P", "Ga", "Ga", "Ga", "Ga", "Ga", "Ga", "As", "As", "As", "As", "Ga", "P", "Ga", "P", "Ga", "P", "Ga", "P", "As", "Ga", "As", "Ga", "As", "Ga", "As", "Ga", "Ga", "P", "Ga", "P", "Ga", "P", "Ga", "P", "As", "Ga", "As", "Ga", "As", "Ga", "As", "Ga", "Ga", "P", "Ga", "P", "Ga", "P", "Ga", "P", "As", "Ga", "As", "Ga", "As", "Ga", "As", "Ga", "Ga", "P", "Ga", "P", "Ga", "P", "Ga", "P", "As", "As", "As", "As", "Ga", "Ga", "Ga", "Ga", "Ga", "Ga", "P", "P", "Ga", "Ga", "P", "P", "As", "As", "As", "Ga", "As", "Ga", "Ga", "Ga", "Ga", "Ga", "Ga", "Ga", "P", "P", "P", "Ga", "P", "P", "Fe", "Fe", "Fe", "Fe", "Fe", "Fe", "Fe", "Fe", "Fe", "Fe", "Fe", "Fe", "Si", "Si", "Si", "Si", "Si", "Si", "Si", "Si", "Si", "Si", "Si", "Si", "Si", "Si", "Si", "Si", "Si", "Si", "Si", "Si", "Si", "Si", "Si", "Si", "Fe", "Fe", "Fe", "Fe", "Fe", "Fe", "Fe", "Fe", "Fe", "Fe", "Fe", "Fe", "Si", "Si", "Si", "Si", "Si", "Si", "Si", "Si", "Si", "Si", "Si", "Si", "Si", "Si", "Si", "Si", "Si", "Si", "Si", "Si", "Si", "Si", "Si", "Si", "Fe", "Fe", "Fe", "Fe", "Fe", "Fe", "Fe", "Fe", "Fe", "Fe", "Fe", "Fe", "Si", "Si", "Si", "Si", "Si", "Si", "Si", "Si", "Si", "Si", "Si", "Si"], "cartesian_positions_angstrom": [[0.046, 7.448, -16.979], [3.892, 7.452, -16.978], [1.971, 9.339, -16.911], [1.972, 5.514, -16.883], [5.895, 5.508, -16.865], [5.903, 9.363, -16.848], [5.899, 1.876, -16.836], [0.009, 3.693, -16.798], [1.97, 1.835, -16.801], [3.932, 3.712, -16.776], [3.933, 11.138, -16.765], [7.877, 11.142, -16.764], [5.906, 7.439, -15.808], [1.961, 7.447, -15.768], [3.932, 5.676, -15.597], [7.862, 5.653, -15.565], [0.066, 9.184, -15.512], [3.876, 9.181, -15.509], [5.912, 11.206, -15.531], [5.932, 3.658, -15.491], [1.936, 3.669, -15.48], [1.967, 11.113, -15.407], [3.923, 1.866, -15.34], [0.022, 1.881, -15.229], [1.972, 9.051, -14.277], [7.267, 7.451, -14.159], [4.565, 7.456, -14.152], [7.787, 3.954, -14.131], [1.968, 5.74, -14.15], [5.884, 1.861, -14.058], [2.008, 1.841, -14.058], [4.118, 4.08, -13.943], [4.125, 10.911, -13.891], [7.686, 10.906, -13.879], [5.895, 8.217, -12.011], [1.973, 8.786, -11.853], [0.012, 3.923, -11.766], [1.973, 2.474, -11.707], [5.912, 2.486, -11.657], [7.708, 9.932, -11.665], [4.091, 9.947, -11.671], [3.939, 3.895, -11.591], [1.972, 7.05, -10.059], [5.903, 6.962, -9.956], [0.026, 5.664, -9.972], [3.918, 5.673, -9.913], [1.964, 1.299, -9.687], [5.915, 1.369, -9.613], [3.973, 11.196, -9.644], [7.834, 11.174, -9.633], [1.97, 8.232, -7.928], [5.902, 8.231, -7.897], [1.969, 2.779, -7.847], [5.902, 2.851, -7.811], [0.029, 4.252, -7.931], [3.911, 4.251, -7.894], [3.937, 9.654, -7.807], [0.005, 9.647, -7.792], [7.862, 0.049, -5.887], [5.898, 6.933, -5.898], [7.872, 5.613, -5.905], [5.899, 1.413, -5.9], [3.934, 0.048, -5.891], [1.969, 6.949, -5.908], [3.925, 5.616, -5.888], [1.967, 1.4, -5.9], [7.861, 9.732, -3.931], [5.896, 8.293, -3.931], [7.861, 4.171, -3.931], [5.896, 2.732, -3.931], [3.93, 9.732, -3.931], [1.965, 8.293, -3.931], [3.93, 4.171, -3.931], [1.965, 2.732, -3.931], [7.861, 0.049, -1.965], [5.896, 6.951, -1.965], [7.861, 5.61, -1.965], [5.896, 1.39, -1.965], [3.93, 0.049, -1.965], [1.965, 6.951, -1.965], [3.93, 5.61, -1.965], [1.965, 1.39, -1.965], [7.861, 9.732, 0.0], [5.896, 8.293, 0.0], [7.861, 4.171, 0.0], [5.896, 2.732, 0.0], [3.93, 9.732, 0.0], [1.965, 8.293, 0.0], [3.93, 4.171, 0.0], [1.965, 2.732, 0.0], [7.861, 0.049, 1.965], [5.896, 6.951, 1.965], [7.861, 5.61, 1.965], [5.896, 1.39, 1.965], [3.93, 0.049, 1.965], [1.965, 6.951, 1.965], [3.93, 5.61, 1.965], [1.965, 1.39, 1.965], [7.861, 9.732, 3.931], [5.896, 8.293, 3.931], [7.861, 4.171, 3.931], [5.896, 2.732, 3.931], [3.93, 9.732, 3.931], [1.965, 8.293, 3.931], [3.93, 4.171, 3.931], [1.965, 2.732, 3.931], [7.867, 0.053, 5.891], [5.893, 6.972, 5.897], [7.858, 5.61, 5.89], [5.893, 1.371, 5.894], [3.92, 0.053, 5.891], [1.963, 6.96, 5.9], [3.929, 5.61, 5.89], [1.963, 1.386, 5.903], [7.858, 4.085, 7.795], [3.927, 4.085, 7.795], [0.02, 9.81, 7.897], [3.904, 9.81, 7.897], [5.892, 8.407, 7.811], [1.962, 8.336, 7.851], [5.892, 2.67, 7.893], [1.962, 2.669, 7.923], [7.824, 5.613, 9.638], [3.957, 5.614, 9.638], [5.891, 6.912, 9.605], [1.96, 6.851, 9.69], [0.013, 11.234, 9.918], [3.908, 11.234, 9.917], [5.891, 1.407, 9.951], [1.961, 1.492, 10.051], [7.857, 9.462, 11.609], [7.698, 4.381, 11.682], [3.926, 9.463, 11.609], [5.891, 8.036, 11.646], [4.083, 4.382, 11.681], [1.962, 8.035, 11.712], [1.96, 3.226, 11.857], [5.89, 2.657, 12.019], [7.674, 5.362, 13.901], [4.11, 5.362, 13.901], [7.684, 9.644, 13.966], [4.1, 9.643, 13.966], [1.962, 7.44, 14.088], [5.892, 7.447, 14.079], [7.26, 1.899, 14.197], [1.962, 11.295, 14.176], [1.961, 3.515, 14.29], [4.525, 1.9, 14.197], [3.915, 7.427, 15.33], [7.87, 7.427, 15.329], [1.962, 5.557, 15.414], [7.916, 3.638, 15.532], [1.962, 9.242, 15.525], [5.892, 5.646, 15.543], [5.893, 9.228, 15.534], [7.86, 11.253, 15.618], [3.869, 3.638, 15.531], [1.962, 1.906, 15.77], [3.926, 11.254, 15.617], [5.893, 1.895, 15.832], [7.864, 5.598, 16.774], [7.861, 9.274, 16.792], [3.92, 5.598, 16.775], [1.962, 7.402, 16.812], [3.924, 9.275, 16.792], [5.892, 3.82, 16.864], [5.892, 7.44, 16.85], [5.892, 11.076, 16.879], [1.962, 11.089, 16.898], [1.962, 3.795, 16.92], [7.905, 1.907, 16.996], [3.88, 1.907, 16.996], [5.894, 11.132, 19.218], [1.963, 11.141, 19.233], [7.864, 1.885, 19.277], [5.894, 3.754, 19.213], [3.924, 1.885, 19.277], [1.964, 3.75, 19.249], [7.863, 5.597, 19.176], [5.894, 7.441, 19.201], [3.924, 5.597, 19.176], [1.963, 7.435, 19.186], [7.86, 9.281, 19.182], [3.927, 9.281, 19.182], [5.894, 1.881, 20.615], [1.963, 1.881, 20.638], [7.858, 3.749, 20.628], [5.894, 5.598, 20.599], [3.929, 3.749, 20.628], [1.963, 5.603, 20.604], [7.858, 7.441, 20.607], [5.894, 9.285, 20.604], [3.929, 7.441, 20.607], [1.963, 9.282, 20.598], [7.858, 11.137, 20.622], [3.93, 11.137, 20.622], [5.894, 11.14, 21.994], [1.964, 11.133, 21.996], [7.856, 1.879, 22.002], [5.894, 3.743, 21.993], [3.933, 1.88, 22.002], [1.964, 3.75, 22.0], [7.859, 5.6, 21.989], [5.894, 7.441, 21.987], [3.929, 5.6, 21.989], [1.964, 7.443, 21.99], [7.86, 9.285, 21.99], [3.928, 9.285, 21.99], [5.896, 11.149, 24.335], [1.964, 11.144, 24.336], [7.859, 1.868, 24.34], [5.896, 3.718, 24.332], [3.932, 1.868, 24.338], [1.964, 3.726, 24.336], [7.863, 5.587, 24.326], [5.895, 7.454, 24.327], [3.927, 5.588, 24.325], [1.965, 7.452, 24.332], [7.862, 9.306, 24.333], [3.929, 9.305, 24.333], [5.894, 1.863, 25.732], [1.965, 1.866, 25.722], [7.861, 3.72, 25.708], [5.895, 5.587, 25.695], [3.929, 3.722, 25.704], [1.965, 5.589, 25.713], [7.862, 7.455, 25.7], [5.895, 9.31, 25.722], [3.929, 7.455, 25.7], [1.965, 9.305, 25.733], [7.862, 11.146, 25.72], [3.929, 11.145, 25.718], [5.895, 11.142, 27.142], [1.965, 11.149, 27.126], [7.86, 1.864, 27.146], [5.894, 3.721, 27.096], [3.931, 1.864, 27.134], [1.965, 3.715, 27.109], [7.858, 5.591, 27.054], [5.896, 7.457, 27.077], [3.933, 5.59, 27.053], [1.965, 7.458, 27.117], [7.858, 9.303, 27.15], [3.934, 9.304, 27.15]]}}], "notes_on_the_results": {"notes": ["in cell 1 the two interfaces together are rich in the semiconductor's anions, as the search could choose among a face's endings and add atoms; a real contact with fewer to draw on could have another barrier", "the search could add or remove atoms at the chemical potentials given, as if from a reservoir, and the interface energy includes what that gained; had the two crystals been their only source, with pure elements left over or the alloy's proportions shifted, the same cells would give 2.26 J/m², or less if those elements reacted in turn"]}, "run_times": ["structure search with the learned potential PET-MAD, 5 runs (107 to 244 atoms): 334 to 1,499 s each on 16 vCPUs (AMD EPYC, Intel Xeon).", "r²SCAN relaxation in our DFT code (122 atoms): 100 s on 16 vCPUs (AMD EPYC).", "r²SCAN single point in our DFT code (122 atoms): 677 s on 16 vCPUs (AMD EPYC).", "r²SCAN relaxation in our DFT code (244 atoms): 264 s on 60 vCPUs (Intel Xeon).", "r²SCAN single point in our DFT code (244 atoms): 251 s on 60 vCPUs (Intel Xeon)."]}